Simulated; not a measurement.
{"material": "amorphous Si₇₄C₁₃N₁₃ at 2.398 g/cm³", "nominal_atomic_percent": {"C": 13.0, "N": 13.0, "Si": 74.0}, "how_its_cells_were_made": "Learned potentials (NEPs) cooled 6 melts of about 100 atoms (starting temperature 3100 to 3900 K) at 7.3 to 30 K/ps, at the stated density. Of several coolings of each, the amorphous one of lowest energy was annealed by the learned potential PET-MAD. The amorphous ones were 2 from NEP89 and 4 from the NEP fitted to PBEsol. VASP, in r²SCAN+rVV10 without spin, then relaxed each glass's atoms at 0 K. Springs hindered gas molecules from forming while it was hot. The density is an input. So fast a quench leaves far more dangling bonds than a real film has, and the composition may really crystallise or unmix.", "cell": "Number 5 of 6. One cell's values scatter about the glass's.", "atoms_in_the_cell": {"C": 13, "N": 12, "Si": 72}, "structure": {"method": "A learned potential's quench, last relaxed in r²SCAN+rVV10 by our DFT code.", "cubic_cell_side_angstrom": 11.756, "positions_angstrom": {"C": [[3.99, 1.57, 9.7], [2.61, 2.76, 4.04], [4.89, 10.67, 11.03], [2.1, 11.49, 3.5], [1.04, 0.76, 10.8], [6.2, 11.21, 8.64], [0.3, 1.63, 1.95], [1.81, 0.79, 6.39], [3.74, 9.28, 5.02], [3.43, 1.29, 1.12], [8.23, 10.63, 11.09], [5.03, 10.81, 2.57], [6.64, 2.47, 8.22]], "N": [[4.43, 0.57, 4.99], [1.79, 8.6, 2.91], [2.04, 3.26, 11.01], [3.97, 2.61, 6.9], [10.95, 3.25, 10.34], [0.06, 10.54, 1.47], [3.52, 4.43, 8.9], [6.19, 2.9, 5.27], [2.66, 10.23, 0.92], [5.38, 5.08, 6.94], [6.6, 1.29, 11.1], [1.45, 2.63, 8.52]], "Si": [[2.51, 5.91, 5.84], [2.85, 4.74, 10.51], [6.6, 11.37, 10.58], [5.71, 2.36, 9.97], [0.52, 8.87, 10.38], [6.0, 4.22, 4.07], [0.78, 2.3, 6.96], [2.02, 1.45, 2.63], [3.85, 10.98, 4.03], [0.78, 6.36, 9.55], [6.96, 0.7, 7.38], [6.8, 1.75, 1.1], [1.58, 10.22, 2.27], [0.73, 2.53, 10.11], [11.24, 7.11, 1.83], [7.66, 6.93, 0.7], [1.77, 7.3, 1.64], [11.04, 7.03, 7.69], [8.86, 6.46, 6.78], [5.4, 7.54, 9.15], [8.78, 3.0, 1.47], [0.75, 7.57, 5.89], [10.58, 1.98, 2.95], [2.75, 1.64, 11.19], [3.25, 1.71, 5.58], [11.0, 9.18, 0.73], [4.06, 5.73, 7.91], [8.8, 9.64, 9.53], [3.89, 3.89, 3.13], [5.59, 3.33, 6.86], [8.55, 5.44, 8.93], [9.36, 2.52, 10.78], [6.1, 1.11, 5.09], [10.67, 4.98, 10.17], [8.04, 9.97, 2.79], [2.96, 7.9, 3.96], [2.13, 9.49, 6.12], [9.67, 0.2, 11.0], [6.63, 0.11, 2.85], [1.36, 3.82, 5.13], [3.67, 6.21, 2.42], [5.07, 5.91, 5.39], [9.88, 6.29, 0.13], [1.04, 11.36, 5.1], [10.16, 2.64, 6.89], [9.36, 5.56, 4.55], [10.37, 11.59, 4.76], [6.83, 9.38, 8.28], [5.88, 9.1, 2.81], [4.62, 8.75, 11.0], [10.17, 7.77, 9.88], [9.34, 0.48, 6.83], [10.29, 11.31, 8.78], [9.36, 9.4, 4.6], [4.08, 11.22, 0.96], [5.34, 7.49, 1.22], [5.47, 8.32, 5.05], [8.61, 9.33, 0.64], [8.4, 3.16, 8.62], [11.71, 0.38, 0.63], [6.77, 6.03, 10.42], [3.2, 2.76, 8.46], [4.7, 2.75, 1.31], [7.66, 8.57, 6.19], [7.88, 5.02, 2.66], [0.76, 11.13, 9.47], [10.74, 7.46, 4.14], [4.36, 11.5, 9.23], [2.44, 8.78, 11.71], [10.73, 3.64, 4.74], [5.15, 4.33, 11.22], [2.37, 11.18, 7.76]]}}, "density": {"method": "It's an input.", "g_per_cm3": 2.4}, "pressure": {"method": "The static pressure at that density, in r²SCAN+rVV10 by our DFT code.", "known_error": "It was within 1.5 GPa of VASP's in 19 films. It depends on the quench, and isn't a prediction of a deposited film's stress.", "gpa": -5.2}, "thermal_conductivity": {"method": "Calculated by the harmonic theory of Allen and Feldman, in r²SCAN+rVV10 without spin, by our plane-wave PAW DFT code. That relaxed the cell's atoms again at its volume, to 0.003 eV/Å, and found its force constants by perturbation theory, at 500 eV and the k-point (¼, ¼, ¼). They were interpolated to 4×4×4 wavevectors. The long-ranged forces of the Born charges are left out in this cell, where the filled and empty levels at that k-point, which may be a defect's, lie within 0.5 eV, and the levels there are smeared by 0.05 eV. A mode's diffusivity sums its couplings to the others by the heat flux, and we gave that sum's delta function a Gaussian's standard deviation of 1.3 meV, which is four spacings of the lower half of the modes. The modes have Bose–Einstein statistics, and the structure is frozen at every temperature. Anharmonicity, the long free paths of sound waves, any electrons' heat and a film's interfaces are left out.", "known_error": "It failed its check, and can read far too low. For 17 films of silicon nitride, silicon and carbon at room temperature, it gave a median 0.7 of the measured value, and 0.4 to 1.0 for eight in ten. It told them apart no better than one constant does. Hydrogenated silicon came out at a third of the measured value, and a bulk diamond-like carbon at under a tenth. Three carbon films read 0.8 to 1.5 at room temperature, and 0.4 to 0.9 at 100 K.", "cautions": ["Some of these results are doubtful; see the notes after them."], "at_300_k_w_per_m_k": 0.732, "along_x_y_and_z_at_300_k_w_per_m_k": [0.772, 0.622, 0.803], "by_temperature_w_per_m_k": {"100 K": 0.39, "150 K": 0.546, "200 K": 0.639, "250 K": 0.696, "300 K": 0.732, "400 K": 0.773, "500 K": 0.794, "600 K": 0.807}, "notes_on_the_results": {"cautions": ["In this cell, halving or doubling the Gaussian changes the value at 100 K by 15%."]}}, "run_times": ["r²SCAN+rVV10 relaxation, perturbation theory and Allen–Feldman sums in our DFT code (97 atoms): 539 s on 16 vCPUs (AMD EPYC)."]}